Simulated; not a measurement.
{"title": "A matched pair for the selective deposition of Ru: Ru(EtCp)₂, with BuPO₃H₂ as the inhibitor, on Ru(0001) and on SiOCH", "precursor": "Ru(EtCp)₂ [bis(ethylcyclopentadienyl)ruthenium]", "inhibitor": "BuPO₃H₂ [butylphosphonic acid]", "co-reactant": "H₂ [hydrogen]", "series": ["Selective deposition: Ru(EtCp)₂ [bis(ethylcyclopentadienyl)ruthenium], after BuPO₃H₂ [butylphosphonic acid], on two surfaces. The first is each member in turn, and the second is methylated amorphous SiO₂ (a model of SiOCH), with 2.8 Si–CH₃ and 1.4 OH per nm²", "Selective deposition: each precursor, after BuPO₃H₂ [butylphosphonic acid], on two surfaces. The first is bare Ru(0001), and the second is methylated amorphous SiO₂ (a model of SiOCH), with 2.8 Si–CH₃ and 1.4 OH per nm²", "Selective deposition: Ru(EtCp)₂ [bis(ethylcyclopentadienyl)ruthenium], after each inhibitor, on two surfaces. The first is bare Ru(0001), and the second is methylated amorphous SiO₂ (a model of SiOCH), with 2.8 Si–CH₃ and 1.4 OH per nm²", "Selective deposition: Ru(EtCp)₂ [bis(ethylcyclopentadienyl)ruthenium], after BuPO₃H₂ [butylphosphonic acid], on two surfaces. The first is bare Ru(0001), and the second is each member in turn"], "method": "Plane-wave PAW DFT, on periodic slabs. Learned potentials quenched any glass and proposed the poses and paths, and r²SCAN+rVV10 refined the lowest, so it gives the structures, bond lengths and charges. The other functionals' energies are single points on those structures, with hybrids only where the slab has a gap. A lower pose or path may exist, and only a few sorts of first reaction were searched. On a layer those were up to three sorts at what is left of the surface, and one attack on the inhibitor.", "known_errors": "Such calculations failed our test of whether they predict a measured selectivity. A kinetic rule, which we fixed beforehand, turned their energies into a call of growth on one surface, on the other, or with no selectivity. It was right for 22 of 50 published cases (44%), where always saying “no selectivity” is right for 25. Of the 25 selective cases it got 6 and had 3 backwards, and it called 9 of the other 25 selective. Where all the functionals agreed it was right for 19 of 38. On 24 further cases it got 11, as does that same guess. This tests the slabs, the energies and that rule together, and says nothing of any one energy's accuracy. The simpler comparisons of rates that are given here weren't tested themselves, and neither they nor the methods' agreement should be read as a forecast of whether or where a film grows. Each surface is one small, ideal patch, which is taken to stay as it is. A rate is that of the most reactive site that was found, however scarce, so a face with few such sites can seem as reactive as one with many. Steps, grain boundaries, dirt, later reactions, the precursor's decomposition in the gas and the growth of nuclei are left out, so a ratio of first steps' rates isn't a film's selectivity. This method's transition states missed our check against measurements: r²SCAN+rVV10 put 18 of 19, mostly of small molecules on silicon and metals, lower against the gas than experiments do, and was off by 0.38 eV on average (76% of their mean size, or 3.7 decades in a rate at 250 °C), and rev-vdW-DF2 by 0.30 eV (59%). A second check judged r²SCAN+rVV10's mean errors by pass marks that we fixed beforehand. Its measurements are mostly of small molecules, and its desorptions mostly of weakly bound ones, near 200 K. The 55 free-energy barriers to desorption from metals were 22% off, mostly too high, which passes, but is no better than guessing one value for all (rev-vdW-DF2 was 30% off, mostly too low, and misses). Without Au and Ag r²SCAN+rVV10's error is 32%, which would miss. The 31 on bare oxides and graphite were 18% off, which passes (rev-vdW-DF2 was 29% off, and misses). The 20 prefactors of desorption were 1.5 decades off, mostly too high, which only just passes, but is no better than guessing one value for all. The 16 free-energy barriers to a first reaction on metals were 26% off, mostly too low, which misses (rev-vdW-DF2 was 26% off, mostly too low, and misses). The 14 free-energy barriers to a layer's decomposition on metals were 51% off, mostly too high, which misses, and is no better than guessing one value for all (rev-vdW-DF2 was 50% off, and misses). The worst was four times too high, in a perfect layer that left its fragments no free site, and 3 more layers gave no value. The 10 chances that a precursor reacts at a collision were 4.2 decades off, too high in 8, which misses, and is no better than guessing one value for all (rev-vdW-DF2 was 4.0 decades off, too high in 8, and misses). About half of those references are our estimates from the dose that saturates a face, whereas the calculation is for its best site. The 12 chances that H₂ or CH₄ reacts at a collision with a metal were 1.6 decades off, too high in 12, which passes (rev-vdW-DF2 was 1.0 decades off, too high in 10, and passes). The 43 full layers' densities were 27% off, which misses. On metals the outcome was right for 42 of 43 molecules that react on heating, and 18 of 27 that leave whole, which misses. Another 5 of its slowest cases hadn't ended. No rate was checked for a precursor of Mo, Ru or Hf, on a native oxide, or for any precursor on a layer. The SiOCH slab may not be in its lowest form. ", "definitions": "Energies are electronic ones, in eV, with no zero-point term. A binding energy, a top and a reaction energy count from the surface and the molecule apart, and are negative where they lie lower. A reaction's top is its highest saddle, or what stands in for one, and its products may lie higher still. Its barrier is that top above the whole molecule's bound state, as it's given. No barrier was searched between that state and the gas or a path's start, so the desorption barrier is taken as the binding's size. A reaction's values are those of the site where its path was followed, and its product may lie lower at another. A table of the fastest reaction's rates takes each method's own fastest at each temperature. But on a layer each reaction's way in from the gas was followed too, and gives the top where it's the harder step. A layer's loss counts from the intact layer, with any co-reactant apart. It's that of one of the better-held molecules, so a weaker one may go sooner, and the last ones later. A method that has no value for it is given r²SCAN+rVV10's in the fates. Those and the uptakes are a freshly dosed layer's, before any co-reactant. A star marks what is bound to the surface, and ·H a molecule or ligand that has taken up a hydrogen.", "rates": {"about": "Rates are by transition-state theory, from each named method's energies on r²SCAN+rVV10's structures, with a value for each temperature. The spread is the range of the methods' logarithms. rev-vdW-DF2 and optB88-vdW are close kin, so their agreement shows little. Gases are ideal, with their translation, rigid rotation, symmetry number and spin. Calculated vibrations are r²SCAN+rVV10's harmonic ones, of the whole molecule and of the surface's light atoms that it engages. A small imaginary one counts as real, and any under 50 cm⁻¹ is raised to that. Estimated vibrations come from a rule of ours, which turns a gas's rigid motions into soft vibrations and is fitted to calculated ones, so their prefactors are only typical ones. On 919 calculated states, most of them outside that fit, it misses the free energy's thermal part by 12% on average (about 13-fold in a rate at 280 °C), and by far more with bulky ligands, so it's shifted to match a like calculated state where there is one. For a bulky precursor that is bonded or reacting on an insulator's layer, that shift instead comes from fits of ours to how tightly its structure is held, made on about 4,000 calculated states. With each face left out in turn, they miss those states' thermal part by 5% on average (about threefold in a rate at 250 °C). They're less sure in the most crowded states, and at a top that is no saddle. On a conductor's layer the same fits are used, and are less sure, since they were made on insulators. They're corrected there by half of their mean miss on the clean face, for that precursor or else for others. Every site is taken to cover 0.2 nm², to match the calculated one, to ignore its neighbours and to trap each molecule that strikes it while it's empty. Desorption follows from that by detailed balance. “At once” marks a constant over kT/h, about 10¹³ s⁻¹, where this theory fails and no spread is given. A reaction's rate is how fast an unreacted site is converted for good, if that were its only reaction. A product can fall back until its by-product leaves, or until a further step uses it up, which is assumed to take a second. Only the time that a site spends unreacted is counted, so a rate can exceed that step's. A layer's group that leaves as a molecule counts as lost only once it's in the gas. An H atom that splits off an arriving molecule on a metal is assumed not to return. The rate includes the wait for a molecule, so it can't exceed the collisions, and methods that all reach that limit may still differ on the barrier. Tunnelling, other conformers and a weakly bound molecule's free gliding are left out, so the spread isn't the whole error. These are single steps on an ideal face, and not rates of growth.", "celsius": [150, 250, 350], "pressures_Pa": {"precursor": 10, "inhibitor": 100, "co-reactant": 100}}, "surfaces": {"Ru(0001)": {"is": "bare Ru(0001)", "work_function_eV": {"r²SCAN+rVV10": 5.15}}, "SiOCH": {"is": "methylated amorphous SiO₂ (a model of SiOCH), with 2.8 Si–CH₃ and 1.4 OH per nm²", "note": "This is one patch of 1.5 nm² of one glass, whose sites differ from each other and from other patches'. It has strained small rings, and hollows about 5 Å deep. Its methyls are all on top, where a real low-k film also has them inside, and often pores.", "slab's_band_edges_from_the_vacuum_eV": {"r²SCAN+rVV10": {"highest_filled": -7.73, "lowest_empty": -1.43}, "HSE06-D3(BJ)": {"highest_filled": -8.57, "lowest_empty": -1.24}}}}, "precursor_on_the_clean_surfaces": {"Ru(0001)": {"doubts": ["Some of these results are doubtful; see the notes after them."], "whole_molecule": {"shortest_distances_Å": {"its Ru to the face's Ru": 2.56, "its C to the face's Ru": 2.14}, "its_most_stretched_bond": "Ru–C, by 114%", "bader_charge_of_the_bound_molecule_e": -0.38, "binding_energy_eV": {"r²SCAN+rVV10": -3.15, "rev-vdW-DF2": -2.7, "optB88-vdW": -2.62, "spread": "0.53 eV (17%)"}, "vibrations": "calculated", "desorption": {"log10_prefactor_per_second_at_250_C": 18.1, "log10_rate_constant_per_second": {"r²SCAN+rVV10": [-20.3, -13.0, -8.0], "rev-vdW-DF2": [-15.0, -8.6, -4.3], "optB88-vdW": [-14.0, -7.9, -3.7], "spread": [6.3, 5.1, 4.3]}}}, "fastest_reaction_by_r²SCAN+rVV10_at_250_C": {"equation": "Ru(EtCp)₂ → C₁₄H₁₇Ru* + H*, by C–H scission", "doubts": ["Its top is the highest structure on the lowest way through all that DFT's search calculated, and may be no true saddle.", "Some of these results are doubtful; see the notes after them."], "sort": "scission of one of its C–H bonds", "lengths_at_its_top_Å": {"C–H, parting": 1.44}, "bader_charge_of_the_gas's_atoms_at_its_end_e": -0.59, "reaction_energy_eV": {"r²SCAN+rVV10": -3.94, "rev-vdW-DF2": -3.44, "optB88-vdW": -3.31, "spread": "0.63 eV (16%)"}, "vibrations": "calculated", "log10_prefactor_per_second_at_250_C": 13.0, "notes_on_the_results": {"doubts": ["An approximate top stands in for its transition state, so its rate is rough.", "On its path the molecule comes near its periodic image, so the values include that contact."]}}, "other_reactions": [{"equation": "Ru(EtCp)₂ → Ru(EtCp)* + EtCp*", "no_result": "DFT followed it, but its top, its product or its rate was unsound, so its values are left out. As calculated it wasn't clearly faster than those that are given, though it might be."}], "notes_on_the_results": {"doubts": ["The bound molecule comes within 2.3 Å of its periodic image, so its energy includes that contact.", "The bound molecule has a bond far longer than in the gas (Ru–C, by 114%), so it's only loosely called whole. Its binding, and the barriers that count from it, are those of a molecule that has already opened or partly come apart."]}}, "SiOCH": {"whole_molecule": {"shortest_distances_Å": {"its C to the face's H": 2.1}, "bader_charge_of_the_bound_molecule_e": 0.03, "binding_energy_eV": {"r²SCAN+rVV10": -0.84, "rev-vdW-DF2": -0.77, "optB88-vdW": -1.1, "HSE06-D3(BJ)": -0.97, "ωB97M-V": -0.9, "spread": "0.33 eV (39%)"}, "vibrations": "calculated", "desorption": {"log10_prefactor_per_second_at_250_C": 17.3, "log10_rate_constant_per_second": {"r²SCAN+rVV10": [8.6, 10.3, 11.4], "rev-vdW-DF2": [9.3, 10.9, 11.9], "optB88-vdW": [5.5, 7.8, 9.3], "HSE06-D3(BJ)": [7.0, 9.0, 10.3], "ωB97M-V": [7.8, 9.6, 10.8], "spread": [3.8, 3.1, 2.6]}}}, "fastest_reaction_by_r²SCAN+rVV10_at_250_C": {"equation": "O–H* + Ru(EtCp)₂ → O–Ru(EtCp)* + EtCpH", "doubts": ["Some of these results are doubtful; see the notes after them."], "sort": "exchange of its EtCp with the face's O–H", "lengths_at_its_top_Å": {"O–H, parting": 1.24, "H–C, forming": 1.35, "Ru–O, forming": 2.17}, "reaction_energy_with_the_by_product_in_the_gas_eV": {"r²SCAN+rVV10": 1.98, "rev-vdW-DF2": 1.89, "optB88-vdW": 1.57, "HSE06-D3(BJ)": 1.96, "ωB97M-V": 2.02, "spread": "0.45 eV (23%)"}, "desorption_barrier_of_the_by_product_eV": {"r²SCAN+rVV10": 1.73, "rev-vdW-DF2": 1.62, "optB88-vdW": 1.71, "HSE06-D3(BJ)": 1.57, "ωB97M-V": 1.57, "spread": "0.16 eV (9%)"}, "vibrations": "calculated", "log10_prefactor_per_second_at_250_C": 12.2, "notes_on_the_results": {"doubts": ["A stretch of its way has no located saddle, and a higher one may lie there."]}}}}, "inhibitor_on_the_clean_surfaces": {"Ru(0001)": {"whole_molecule": {"shortest_distances_Å": {"its O to the face's Ru": 2.14}, "bader_charge_of_the_bound_molecule_e": -0.06, "binding_energy_eV": {"r²SCAN+rVV10": -1.78, "rev-vdW-DF2": -1.46, "optB88-vdW": -1.57, "spread": "0.32 eV (18%)"}, "vibrations": "calculated", "desorption": {"log10_prefactor_per_second_at_250_C": 18.9, "log10_rate_constant_per_second": {"r²SCAN+rVV10": [-2.1, 2.0, 4.7], "rev-vdW-DF2": [1.8, 5.1, 7.3], "optB88-vdW": [0.4, 4.0, 6.4], "spread": [3.9, 3.1, 2.6]}}}, "fastest_reaction_by_r²SCAN+rVV10_at_250_C": {"equation": "BuPO₃H₂ → O₂P(OH)Bu* + H*, by O–H scission", "sort": "scission of its O–H bond", "lengths_at_its_top_Å": {"O–H, parting": 1.25}, "bader_charge_of_the_gas's_atoms_at_its_end_e": -0.94, "vibrations": "calculated", "log10_prefactor_per_second_at_250_C": 12.6}, "other_reactions": [{"equation": "BuPO₃H₂ → C₄H₁₀O₃P* + H*, by C–H scission", "doubts": ["Some of these results are doubtful; see the notes after them."], "notes_on_the_results": {"doubts": ["On its path the molecule comes near its periodic image, so the values include that contact.", "Its reaction energy is that of a lower form of the product, to which no way was calculated."]}}]}, "SiOCH": {"whole_molecule": {"shortest_distances_Å": {"its O to the face's H": 1.67, "its H to the face's O": 1.85}, "bader_charge_of_the_bound_molecule_e": 0.0, "binding_energy_eV": {"r²SCAN+rVV10": -1.29, "rev-vdW-DF2": -1.19, "optB88-vdW": -1.42, "HSE06-D3(BJ)": -1.35, "ωB97M-V": -1.29, "spread": "0.23 eV (18%)"}, "vibrations": "calculated", "desorption": {"log10_prefactor_per_second_at_250_C": 19.5, "log10_rate_constant_per_second": {"r²SCAN+rVV10": [5.1, 7.9, 9.7], "rev-vdW-DF2": [6.4, 8.9, 10.6], "optB88-vdW": [3.6, 6.6, 8.7], "HSE06-D3(BJ)": [4.4, 7.3, 9.3], "ωB97M-V": [5.1, 7.9, 9.7], "spread": [2.8, 2.3, 1.9]}}}, "fastest_reaction_by_r²SCAN+rVV10_at_250_C": {"equation": "OH* + BuPO₃H₂ → O₂P(OH)Bu* + H₂O", "sort": "condensation of its O–H with the face's O–H group", "lengths_at_its_top_Å": {"O–H, parting": 1.62, "Si–O, parting": 2.16, "H–O, forming": 1.0, "Si–O, forming": 1.68}, "reaction_energy_with_the_by_product_in_the_gas_eV": {"r²SCAN+rVV10": -0.32, "rev-vdW-DF2": -0.29, "optB88-vdW": -0.45, "HSE06-D3(BJ)": -0.42, "ωB97M-V": -0.37, "spread": "0.16 eV (50%)"}, "the_same_with_the_product_settled_to_a_lower_form_which_the_rates_do_not_use_eV": {"r²SCAN+rVV10": -0.58, "rev-vdW-DF2": -0.48, "optB88-vdW": -0.74, "HSE06-D3(BJ)": -0.67, "ωB97M-V": -0.69, "spread": "0.26 eV (45%)"}, "desorption_barrier_of_the_by_product_eV": {"r²SCAN+rVV10": 0.53, "rev-vdW-DF2": 0.46, "optB88-vdW": 0.53, "HSE06-D3(BJ)": 0.48, "ωB97M-V": 0.5, "spread": "0.07 eV (13%)"}, "vibrations": "calculated", "log10_prefactor_per_second_at_250_C": 11.7}, "other_reactions": [{"equation": "BuPO₃H₂ → O₂P(OH)Bu* + H*, by O–H scission, opening one of the face's Si–O bonds", "notes_on_the_results": {"doubts": ["At 250 °C its product mostly falls back.", "A path with a saddle 0.29 eV lower was passed over, for its poorer product or its other stages."]}}]}}, "inhibitor_layers": {"Ru(0001)": {"form": "a layer of PC₄H₁₀O₃ from BuPO₃H₂, held by O–Ru bonds (BuPO₃H₂ → PC₄H₁₀O₃* + ½ H₂)", "molecules_in_the_cell": 9, "molecules_per_nm2": 5.7, "height_Å": 8.9, "bonds_to_the_face": {"O–Ru": {"for_each_molecule": 2.3, "mean_Å": 2.16}}, "share_of_the_face_hidden_from_above": 1.0, "widest_opening_from_above_Å": 0.0, "widest_opening_with_one_missing_Å": 2.2, "energy_of_adding_the_first_eV": {"r²SCAN+rVV10": -2.27, "rev-vdW-DF2": -1.89, "optB88-vdW": -2.03, "spread": "0.38 eV (17%)"}, "loss_by_heat": {"equation": "2 PC₄H₁₀O₃* → P₂C₈H₁₈O₅* + H₂O*", "doubts": ["An acid's layer on a metal may also decompose by C–H scission, which wasn't searched, and so may go far sooner than this.", "Some of these results are doubtful; see the notes after them."], "vibrations": "calculated and estimated", "notes_on_the_results": {"doubts": ["By r²SCAN+rVV10 at 250 °C its product mostly falls back, so its rate of crossing is an upper limit on its decomposing by this path.", "Bonds other than its own changed too, and the energies include that.", "In 2 PC₄H₁₀O₃* → P₂C₈H₁₈O₅* + H₂O* nothing was followed to the gas. Its products lie where the path ended, which may be far above their lowest places. So the molecule may decompose nearly as fast as it crosses that top."]}}}, "SiOCH": {"form": "a layer of PC₄H₁₀O₃ from BuPO₃H₂, held by O–Si bonds, in place of some of the face's OH (BuPO₃H₂ + OH* → PC₄H₁₀O₃* + H₂O)", "doubts": ["Some of these results are doubtful; see the notes after them."], "molecules_in_the_cell": 1, "molecules_per_nm2": 0.7, "height_Å": 2.3, "bonds_to_the_face": {"O–Si": {"for_each_molecule": 1.0, "mean_Å": 1.64}}, "share_of_the_face_hidden_from_above": 0.27, "widest_opening_from_above_Å": 8.3, "face's_protons_left_in_the_cell": {"O–H": 1}, "energy_of_adding_the_first_eV": {"r²SCAN+rVV10": -0.58, "rev-vdW-DF2": -0.48, "optB88-vdW": -0.73, "HSE06-D3(BJ)": -0.67, "ωB97M-V": -0.69, "spread": "0.25 eV (43%)"}, "loss_by_H₂": {"equation": "C₄H₁₀O₃P* + H₂ → BuPO₃H₂ + H*", "reaction_energy_with_the_by_product_in_the_gas_eV": {"r²SCAN+rVV10": 1.68, "rev-vdW-DF2": 1.48, "optB88-vdW": 1.78, "HSE06-D3(BJ)": 1.64, "ωB97M-V": 1.73, "spread": "0.30 eV (18%)"}, "vibrations": "calculated", "log10_rate_per_molecule_per_second": {"r²SCAN+rVV10": [-16.1, -12.4, -9.9], "rev-vdW-DF2": [-15.3, -11.8, -9.4], "optB88-vdW": [-17.2, -13.3, -10.7], "HSE06-D3(BJ)": [-16.0, -12.4, -9.9], "ωB97M-V": [-18.9, -14.7, -11.9], "spread": [3.6, 2.9, 2.5]}}, "notes_on_the_results": {"doubts": ["The layer that we call full hides 27% of the face, not counting the face's own groups, and has an opening 8.3 Å wide. Molecules in another form might fill that."]}}}, "precursor_on_a_full_layer": {"Ru(0001)": {"not_searched": ["The clean face's reaction Ru(EtCp)₂ → Ru(EtCp)* + EtCp* wasn't searched here."], "whole_molecule": {"shortest_distances_Å": {"its H to an inhibitor's H": 2.27}, "height_of_its_Ru_above_the_undisturbed_layer's_highest_heavy_atom_Å": 2.6, "bader_charge_of_the_bound_molecule_e": 0.01, "binding_energy_eV": {"r²SCAN+rVV10": -0.67, "rev-vdW-DF2": -0.6, "optB88-vdW": -0.89, "spread": "0.29 eV (43%)"}, "vibrations": "estimated", "desorption": {"log10_prefactor_per_second_at_250_C": 18.2, "log10_rate_constant_per_second": {"r²SCAN+rVV10": [10.3, 11.8, 12.8], "rev-vdW-DF2": [11.1, 12.5, "at once"], "optB88-vdW": [7.6, 9.7, 11.0], "spread": [3.5, 2.8, null]}}}, "notes_on_the_results": {"doubts": ["The search met a form of the layer that lies 0.36 eV below the one that it was given, and its energies count from that."]}}}, "precursor_on_a_layer_with_one_molecule_missing": {"Ru(0001)": {"not_searched": ["The clean face's reaction Ru(EtCp)₂ → Ru(EtCp)* + EtCp* wasn't searched here."], "whole_molecule": {"shortest_distances_Å": {"its H to an inhibitor's H": 2.12}, "height_of_its_Ru_above_the_undisturbed_layer's_highest_heavy_atom_Å": 2.4, "bader_charge_of_the_bound_molecule_e": 0.01, "binding_energy_eV": {"r²SCAN+rVV10": -0.71, "rev-vdW-DF2": -0.67, "optB88-vdW": -0.95, "spread": "0.28 eV (39%)"}, "vibrations": "estimated", "desorption": {"log10_prefactor_per_second_at_250_C": 18.2, "log10_rate_constant_per_second": {"r²SCAN+rVV10": [11.1, 12.5, "at once"], "rev-vdW-DF2": [11.5, 12.8, "at once"], "optB88-vdW": [8.2, 10.2, 11.4], "spread": [3.3, 2.6, null]}}}, "fastest_reaction_by_r²SCAN+rVV10_at_250_C": {"equation": "Ru(EtCp)₂ → C₁₄H₁₇Ru* + H*, by C–H scission", "doubts": ["Some of these results are doubtful; see the notes after them."], "sort": "scission of one of its C–H bonds", "lengths_at_its_top_Å": {"C–H, parting": 1.73}, "reaction_energy_eV": {"r²SCAN+rVV10": 1.35, "rev-vdW-DF2": 1.61, "optB88-vdW": 1.23, "spread": "0.38 eV (28%)"}, "vibrations": "estimated", "log10_prefactor_per_second_at_250_C": 11.3, "notes_on_the_results": {"doubts": ["By r²SCAN+rVV10 at 250 °C its H could return within a second, so its rate holds only if that H is carried off.", "The search met a form of the layer that lies 0.59 eV below the one that it was given, and its energies count from that."]}}, "notes_on_the_results": {"doubts": ["The search met a form of the layer that lies 0.59 eV below the one that it was given, and its energies count from that."]}}, "SiOCH": "The cell holds one molecule, so this is the clean surface."}, "comparison": {"about": "These are calculated steps on ideal slabs, and no forecast of whether or where a film grows, even where the methods agree. A rule that we built on such steps called 22 of 50 published cases of selective deposition rightly (44%), where always saying “no selectivity” gets 25. What follows comes from the same states as the rates above. The precursor's uptake is how often an empty site gains it for at least a second. Where the bound molecule stays that long, every collision is assumed to count, less any that a calculated saddle before that state turns back. Otherwise it's the collisions times the chance of its likeliest reaction that leaves its central atom there. It has a range where a product can fall back or carry that atom off, or where the whole molecule, if it ignored its neighbours, would fill most sites but leaves within a second, as the further step that uses that state up takes a second or no time. Where r²SCAN+rVV10 has a by-product leave within that second, its calculated exit is the further step, and gives no range. By our own criterion the inhibitor stays where a lone molecule takes the layer's form within 100 s at 100 Pa, and then can't return to the gas within a second. A form that loses an H to a metal, or an acidic one to a bare metallic nitride's N or a metal's adsorbed O (whose hop to the metal is assumed), stays instead unless it's over 0.2 eV uphill in free energy, with that H adsorbed or gone as H₂ at 0.1 Pa, and always where we lack the H's energy. The layer is then taken to be complete, unless heat removes one of its molecules, or takes one over the top of a scission on a metal (other than a β hydrogen's), within a second, which may only thin it, and the precursor then has no rate. Nor has it where a form that wouldn't last crosses such a top, or loses one of two fragments other than H, sooner than it returns to the gas. Otherwise, where no form stays the surface is taken to be clean, though a few molecules may still break there, and where only another form does, whose layer wasn't calculated, the precursor has no rate. A layer is full by our own cut-off on what a further molecule gains, and a missing molecule's site is as it was before the inhibitor came. Further bonds, cross-links and reactions of a molecule's leftover ligands are left out, and only a few sorts of loss were searched. A form that has given off a by-product is assumed not to return, though on a hydroxylated oxide it might, by taking a neighbouring OH's proton.", "the_inhibitor's_fate": {"Ru(0001)": {"note": "These leave out a possible way of decomposing, which wasn't searched.", "rev-vdW-DF2": ["stays", "stays", "thins or decomposes"], "optB88-vdW": ["stays", "stays", "thins or decomposes"]}, "SiOCH": {"note": "These leave out its decomposition, which has no calculated rate.", "r²SCAN+rVV10": ["stays", "stays", "stays"], "rev-vdW-DF2": ["stays", "stays", "stays"], "optB88-vdW": ["stays", "stays", "stays"], "HSE06-D3(BJ)": ["stays", "stays", "stays"], "ωB97M-V": ["stays", "stays", "stays"]}}, "log10_of_the_precursor's_uptake_on_Ru(0001)_over_that_on_SiOCH": {"without the inhibitor": {"r²SCAN+rVV10": ["18.8 to 22.8", 18.6, 15.6], "rev-vdW-DF2": ["19.1 to 22.0", 17.8, 15.0], "optB88-vdW": ["14.4 to 18.1", 14.7, 12.4], "spread": [4.7, 3.9, 3.2]}}, "at_250_C": {"the inhibitor": "By r²SCAN+rVV10, on Ru(0001) the inhibitor stays, and on SiOCH it stays. On Ru(0001) the layer may decompose far sooner than calculated, by a scission that wasn't searched. On Ru(0001) no rate is given for the layer's loss by H₂. On SiOCH the layer that we call full hides only 27% of the face, not counting any groups of the face's own. On SiOCH no rate is given for the layer's loss by heat. The film's own surface is like Ru(0001), so in this model further doses of the inhibitor would fare on the film as they do there.", "without the inhibitor": "By r²SCAN+rVV10, on Ru(0001) the precursor binds by 3.2 eV and stays, and is assumed to be taken up at every collision, which is an upper limit, as any barrier on its way in is left out. On Ru(0001) its bound state already has a bond far longer than in the gas, and so is partly reacted. On SiOCH the precursor is taken up by reacting (O–H* + Ru(EtCp)₂ → O–Ru(EtCp)* + EtCpH), at under 10^-10 s⁻¹. On SiOCH part of that reaction's way has no calculated top, so the rate may be too high. Its calculated uptake is at least tenfold faster on Ru(0001) by all 3 methods."}}, "run_times": {"about": "Measured hours of all the calculations that this pair draws on, most of which other records share. A card is a GPU.", "programs": ["dft", "dft", "PET-MAD-S 1.6.0", "dft-python", "simple-dftd3 1.7"], "r²SCAN+rVV10": {"core_hours": 2656.32, "card_hours": 0.3}, "rev-vdW-DF2": {"core_hours": 312.15}, "optB88-vdW": {"core_hours": 301.5}, "HSE06-D3(BJ)": {"core_hours": 1.66, "card_hours": 0.18}, "ωB97M-V": {"core_hours": 2.73, "card_hours": 0.38}, "searches, and other runs": {"core_hours": 1098.83, "card_hours": 0.27}}}